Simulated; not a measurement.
{"film": "amorphous InGaZnO₄ of low density (4.75 g/cm³)", "defect": "two H in an oxygen vacancy", "method": "Plane-wave PAW DFT in VASP 6.6.1, with the potentials In_d, Ga_d_GW, Zn, O and H, at 450 eV, in a periodic amorphous cell of about 72 metal atoms, made self-consistent at the one k-point (¼, ¼, ¼). Each run begins with a rough one in PBEsol, which in a charged cell gives a BRMIX warning, as it starts from neutral atoms. Every run is a single point at a structure that r²SCAN relaxed in our DFT code, in a cell that a learned potential had quenched. A defect's structure is a minimum from a search about one site. It needn't be the lowest there, nor its charge the stable one. The cell has one defect for about 100 O, and a uniform background cancels any charge. Its O are matched to the perfect film's by the least movement, which also names any vacant site, and a distance from the defect is from the nearest of that site and its H. r²SCAN and LAK are meta-GGAs, and HSE06 is a screened hybrid. A quadrupole coupling, as NMR sees it, is C_Q = eQV_zz/h, where V_zz is the largest principal value in size of the electric field gradient at the nucleus, with the atoms at rest and no spin. η is that tensor's asymmetry, from 0 to 1, and near 1 the sign of C_Q means little. Q is 2.85783 for ²H, −25.58 for ¹⁷O, 772 for ¹¹⁵In, 107 for ⁷¹Ga and 122 for ⁶⁷Zn, in mb (Pyykkö, Mol. Phys. 116, 1328, 2018), the last good to 8%. The cores are frozen, so their polarisation is left out. The atoms described are any H, any hydroxyl's O, the nearest metal to any H on metal and, where electrons are trapped, the nearby metal or pair of metals whose spheres gain most s electrons in r²SCAN. Beside an H, those must also match the metals that hold the electrons in our DFT code. If that leaves no O or no metal, the most changed one is added, which is that within 4 Å whose 1s level the defect moves most, up or down. In, Ga and Zn count as bonded to O within 2.65, 2.35 and 2.5 Å, and to H within 2.45, 2.2 and 2.25, and H to O within 1.3.", "film's_making": "The film is modelled by 8 cubic, periodic and stoichiometric cells of 168 atoms, with no surface and no hydrogen of their own. A learned potential cooled each from a melt, at 10 K/ps from 1,900 to 700 K, in a swollen box that it then released, which left it less dense, with wider voids. r²SCAN relaxed the cells to zero pressure, though a cube keeps a shear stress of about 1 GPa, and aged them: it put a vacancy (neutral, and +2) or a proton at each O, or a hydride beside each metal atom, relaxed, undid that and relaxed again, and kept any form that was over 0.04 eV lower with no O–O or metal–metal bond. A wider search can still find lower ones. A sputtered or ALD film isn't made so, and its structure may differ.", "known_errors": "Against PySCF's r²SCAN with all electrons in 11 small molecules, the gradients at In, Ga and Zn were on average 10 to 12% too small with the usual potentials, and 2 to 4% with semicore ones, which free the next s and p shells. With either they were about 4% too small at O, and 3% too large at H. In four cells of amorphous InGaZnO₄, semicore potentials raised In's by 10%, Ga's by 9% and Zn's by 4%. No value here is corrected for that. In five defects' cells with the usual potentials, a cutoff of 600 eV or four k-points moved an element's in r²SCAN by under 1% on average. No larger cell was tried, and no second code has repeated a film.", "lab_check": "Against seven measured couplings of Zn, Ga and O in crystalline oxides and hydroxides, r²SCAN's median miss was 20%, which misses our bar of 15%, LAK's 20% and HSE06's 18%. r²SCAN's were 20 to 26% too small at three Ga, 43% at the one Zn, and up to 17% too large at three O. With semicore potentials, which we tried afterwards, its median miss was 18%. We found none at In or H, or in a film.", "series": "Quadrupole couplings: pairs of H in oxygen vacancies in amorphous InGaZnO₄ of low density (4.75 g/cm³)", "cell": {"name": "cell 6, site 102", "atoms_with_no_defect": "In24 Ga24 Zn24 O96", "side_Å": 13.84, "film's_density_g/cm³": 4.75}, "charge": "0", "hydrogen_is": "two H on metals", "metals_about_the_vacant_site_in_the_perfect_film": "In2GaZn", "atoms_within_4_Å_of_the_defect_or_described_below,_by_their_numbers_in_this_cell,_xyz_in_Å": "the vacant site: 0.77 0.36 -0.38; H 167: 0.00 0.00 0.00; H 168: 1.44 1.62 -0.34; Ga 34: 2.72 1.48 -1.18; Zn 54: -0.04 1.53 1.01; In 15: -1.04 -1.02 -1.36; In 1: 0.66 -1.32 1.45; O 75: -0.83 2.57 -0.56; O 141: -0.78 -2.39 0.27; O 120: 4.14 1.21 0.00; O 72: 1.34 0.68 2.33; O 110: 2.66 -1.26 0.86; O 139: 3.02 3.01 -2.19; O 107: -1.53 1.08 2.27; O 78: -2.92 -0.53 -0.20; O 130: 3.07 0.03 -2.29; O 77: 0.35 -1.39 -2.94; O 154: -1.60 0.59 -2.64; In 11: 3.37 0.53 1.90; Ga 40: -0.95 2.32 -2.35; O 122: -0.01 3.44 1.88; Zn 63: 1.93 3.70 2.16; O 135: 1.86 4.78 0.46; In 4: -0.15 4.49 0.01; Zn 51: -3.16 0.51 1.35; O 153: 3.58 2.68 2.24; Zn 65: 3.81 -1.44 -0.64; O 73: 0.32 2.23 -3.75; Zn 48: -2.62 -2.55 0.44; O 90: -0.03 -1.43 3.42; In 6: 3.02 4.94 -1.23; Zn 69: 2.09 3.16 -3.89; In 8: 2.28 -1.74 -3.35; O 80: -0.06 4.84 -2.10", "nuclei": [{"nucleus": "²H of atom 167", "is": "an H on metal", "neighbours_(and_how_many_O_each_metal_has)": "Zn at 1.84 Å (4 O), In at 2.00 Å (5 O), In at 2.07 Å (4 O); nearest O at 2.53 and 2.76 Å; H at 2.19 Å", "C_Q_MHz": {"r²SCAN": -0.034, "LAK": -0.035, "HSE06": -0.035}, "η": {"r²SCAN": 0.94, "LAK": 0.93, "HSE06": 0.97}}, {"nucleus": "²H of atom 168", "is": "an H on metal", "neighbours_(and_how_many_O_each_metal_has)": "Ga at 1.54 Å (3 O), Zn at 2.00 Å (4 O); nearest O at 2.47 and 2.75 Å; H at 2.19 Å", "C_Q_MHz": {"r²SCAN": 0.095, "LAK": 0.099, "HSE06": 0.097}, "η": {"r²SCAN": 0.01, "LAK": 0.01, "HSE06": 0.01}}, {"nucleus": "¹⁷O of atom 139", "is": "the most changed O within 4 Å", "neighbours_(and_how_many_O_each_metal_has)": "Ga at 1.86 Å (3 O), Zn at 1.95 Å (4 O), In at 2.16 Å (5 O)", "from_the_defect_Å": 2.8, "in_the_perfect_film": "Ga at 1.85 Å (4 O), Zn at 1.96 Å (4 O), In at 2.13 Å (5 O)", "moved_from_there_Å": 0.73, "in_the_perfect_film_in_r²SCAN": {"C_Q_MHz": 5.13, "η": 0.98}, "C_Q_MHz": {"r²SCAN": 2.45, "LAK": -2.35, "HSE06": 2.61}, "η": {"r²SCAN": 1.0, "LAK": 0.95, "HSE06": 0.98}}, {"nucleus": "⁶⁷Zn of atom 54", "is": "the nearest metal to an H on metal", "neighbours": "O at 2.01, 2.04, 2.10 and 2.10 Å; H at 1.84 and 2.00 Å; nearest metal In at 2.97 Å", "from_the_defect_Å": 1.84, "in_the_perfect_film": "O at 1.98, 2.01, 2.06, 2.06 and 2.22 Å; nearest metal In at 2.98 Å", "moved_from_there_Å": 0.07, "in_the_perfect_film_in_r²SCAN": {"C_Q_MHz": 17.4, "η": 0.77}, "C_Q_MHz": {"r²SCAN": 8.5, "LAK": 8.8, "HSE06": 8.8}, "η": {"r²SCAN": 0.95, "LAK": 0.93, "HSE06": 0.95}}, {"nucleus": "⁷¹Ga of atom 34", "is": "the nearest metal to an H on metal", "neighbours": "O at 1.86, 1.86 and 1.86 Å; H at 1.54 Å; nearest metal Zn at 3.16 Å", "from_the_defect_Å": 1.54, "in_the_perfect_film": "O at 1.85, 1.85, 1.88 and 1.88 Å; nearest metal Zn at 3.20 Å", "moved_from_there_Å": 0.54, "in_the_perfect_film_in_r²SCAN": {"C_Q_MHz": 9.9, "η": 0.74}, "C_Q_MHz": {"r²SCAN": -19.8, "LAK": -19.6, "HSE06": -20.2}, "η": {"r²SCAN": 0.61, "LAK": 0.61, "HSE06": 0.61}}], "other_atoms_within_4_Å": {"columns": "the atom (and its neighbours), its distance from the defect in Å, C_Q in MHz in the perfect film in r²SCAN, the same here in r²SCAN, LAK and HSE06, and η here in r²SCAN", "rows": ["In 15 (5 O and 1 H, was 6 O) 2.00 -230 -184 -180 -196 0.42", "In 1 (4 O and 1 H, was 5 O) 2.07 336 316 308 335 0.36", "O 75 (InGaZn) 2.47 -4.30 -4.23 -3.99 -4.33 0.93", "O 141 (In2Zn) 2.53 4.98 5.51 5.22 5.55 0.65", "O 120 (InGa3, was InGa2) 2.75 4.15 3.03 2.94 3.13 0.21", "O 72 (In2Zn2) 2.77 -2.55 -3.19 -3.08 -3.16 0.52", "O 110 (In2Zn) 2.78 5.15 5.10 4.70 5.25 0.87", "O 107 (InZn3) 2.94 -1.73 -1.87 -1.73 -2.04 0.48", "O 78 (In2Zn2) 2.98 2.29 3.01 2.81 3.16 0.38", "O 130 (In2GaZn) 3.00 3.02 3.23 2.97 3.46 0.52", "O 77 (In3) 3.12 4.96 5.10 4.65 5.37 0.54", "O 154 (In2Ga, was In3Ga) 3.15 1.33 1.81 1.63 1.92 0.66", "In 11 (5 O) 3.15 -143 -75 -75 -79 0.97", "Ga 40 (4 O) 3.20 -21.1 -18.7 -18.9 -19.7 0.14", "O 122 (In2Zn2) 3.22 2.11 2.46 2.28 2.60 0.61", "Zn 63 (4 O) 3.29 31.3 31.8 32.4 32.0 0.39", "O 135 (In2Zn) 3.29 4.77 4.99 4.55 5.20 0.34", "In 4 (5 O) 3.30 203 204 200 217 0.75", "Zn 51 (4 O) 3.47 -17.1 -18.0 -18.3 -18.5 0.86", "O 153 (InGaZn) 3.52 4.67 4.51 4.20 4.64 0.58", "Zn 65 (4 O) 3.54 41.9 35.1 35.8 35.7 0.29", "O 73 (InGaZn2) 3.64 -2.87 -2.94 -2.81 -3.01 0.30", "Zn 48 (3 O) 3.68 -42.7 -49.2 -48.7 -52.7 0.70", "O 90 (InZn2) 3.71 4.45 4.56 4.43 4.56 0.50", "In 6 (5 O) 3.79 254 338 333 357 0.20", "Zn 69 (4 O) 3.93 9.9 -5.6 -5.7 -5.9 0.93", "In 8 (5 O) 3.93 -224 254 252 269 0.98", "O 80 (In3) 3.97 2.95 2.88 2.58 3.10 0.85"]}, "run_times": ["r²SCAN ground state, with core levels and field gradients, in VASP, 2 runs (168 to 169 atoms): 967 to 1,453 s each on 16 vCPUs (Intel Xeon).", "LAK ground state, with core levels and field gradients, in VASP (169 atoms): 930 s on 16 vCPUs (AMD EPYC).", "HSE06 ground state, with core levels and field gradients, in VASP (169 atoms): 3,130 s on 16 vCPUs (AMD EPYC)."]}